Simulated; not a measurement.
{"formula": "KTh2V3O12", "space_group": "C2/c", "property": "relaxed structure and formation energy", "method": {"name": "r²SCAN", "program": "our DFT code", "known_error": "On oxides and halides in our tests, it missed measured formation enthalpies by 0.07 eV per atom and volumes by 1% on average. Its competing phases and elements may have used any of our builds. Put on one zero, their energies agreed within 0.13 meV per atom in nine of ten, but about one magnetic run in fifty ended in another state."}, "notes": ["A learned potential took the relaxation's first steps, and DFT finished it. No distortion of lower symmetry was looked for, except any that an order of spins or orbitals brings, so the crystal may be unstable against one.", "The values with spin–orbit coupling rest on a further run, with no atom moved. All the others leave it out. In our tests on ThN and ThTe, the coupling raised the formation energy by 0.01 eV per atom in our DFT code, but by 0.06 and 0.03 in VASP.", "The hull is built from a list of measured and predicted phases of these elements, in the same method. Most of those were relaxed by a learned potential and then loosely by DFT, which in a few left the potential's cell as it was.", "In our tests the cohesive energies of 22 transition metals missed by 0.4 eV per atom on average, and a compound carries its elements' errors in proportion.", "In our tests the cohesive energies of Th to Cm missed by up to 1 eV per atom.", "A label such as V1 counts that element's sites, in the structure's order.", "The formation energy is relative to bcc K, fcc Th, bcc V and O₂ molecules.", "Our list of phases has no other structure of this formula, so none was compared.", "Thorium has no stable isotope, so this crystal is radioactive.", "In a chromate or an alkali metal's vanadate, the gap in r²SCAN can be too wide, as four were by 15 to 23% in our tests."], "values": {"formation_energy_eV_per_atom": -3.124, "energy_above_hull_meV_per_atom": 0, "cohesive_energy_eV_per_atom": 6.5, "band_gap_eV": 3.73, "gap_is_direct": false, "least_direct_gap_eV": 3.77, "density_g_per_cm3": 5.35, "volume_Å3_per_atom": 14.61, "magnetic_order": "none", "formation_energy_with_spin_orbit_eV_per_atom": -3.124, "band_gap_with_spin_orbit_eV": 3.73, "least_direct_gap_with_spin_orbit_eV": 3.77, "dimensions_of_bonding": 3, "is_polar": false, "nearest_neighbours_Å": {"V–O": 1.69, "Th–O": 2.36, "K–O": 2.79}, "neighbours": {"K": "10 O (8 at 2.79 to 3.07 and 2 at 3.54 Å) and 1 V at 3.50 Å [4 more O at 4.19 Å]", "Th": "9 O at 2.36 to 2.66 Å", "V1 and V2": "4 O at 1.69 to 1.73 Å [VO₄ tetrahedron, angles 97 to 116°]", "O1": "1 V at 1.69 Å, 1 Th at 2.49 Å and 2 K at 2.99 and 3.07 Å", "O2": "1 V at 1.72 Å, 2 Th at 2.48 and 2.66 Å and 1 K at 2.89 Å", "O3": "1 V at 1.69 Å, 1 Th at 2.36 Å and 1 K at 2.79 Å", "O4": "1 V at 1.70 Å, 1 Th at 2.37 Å and 1 K at 3.54 Å", "O5 and O6": "1 V at 1.71 to 1.73 Å and 2 Th at 2.46 to 2.63 Å"}, "shortest_distances_of_other_pairs_Å": {"Th–V": 3.31}, "lowest_mixture_of_other_formulas": [{"formula": "K3V5O14", "space_group": "P31m", "share_of_atoms": 0.407, "formation_energy_eV_per_atom": -2.544, "structure_is_from": "the Materials Project"}, {"formula": "ThV2O7", "space_group": "Pnma", "share_of_atoms": 0.37, "formation_energy_eV_per_atom": -3.035, "structure_is_from": "the Materials Project"}, {"formula": "ThO2", "space_group": "Fm-3m", "share_of_atoms": 0.222, "formation_energy_eV_per_atom": -4.194, "structure_is_from": "the Materials Project"}], "energy_above_that_mixture_meV_per_atom": -32}, "structure": {"cell": {"a": 18.538, "b": 7.121, "c": 8.12, "beta": 101.02}, "sites": [["K", "4e", 0, 0.118, 0.25], ["Th", "8f", 0.1537, 0.4074, 0.0356], ["V", "4e", 0, 0.6096, 0.25], ["V", "8f", 0.1894, 0.0821, 0.6843], ["O", "8f", 0.0313, 0.2636, 0.9253], ["O", "8f", 0.076, 0.4725, 0.2454], ["O", "8f", 0.1391, 0.1168, 0.1662], ["O", "8f", 0.1497, 0.2621, 0.5628], ["O", "8f", 0.2039, 0.1498, 0.8906], ["O", "8f", 0.2195, 0.4624, 0.324]], "relaxed_in": "r²SCAN", "before_relaxation": {"source": "a calculated one from the Materials Project", "space_group": "C2/c", "cell": {"a": 18.762, "b": 7.21, "c": 8.253, "beta": 100.96}, "sites": [["K", "4e", 0, 0.1154, 0.25], ["Th", "8f", 0.154, 0.4046, 0.0368], ["V", "4e", 0, 0.6061, 0.25], ["V", "8f", 0.1904, 0.0853, 0.6831], ["O", "8f", 0.0341, 0.2654, 0.9245], ["O", "8f", 0.0757, 0.4683, 0.2403], ["O", "8f", 0.1396, 0.1153, 0.163], ["O", "8f", 0.1508, 0.269, 0.5637], ["O", "8f", 0.2054, 0.1512, 0.8907], ["O", "8f", 0.218, 0.4604, 0.3242]]}}, "notes_on_the_results": {"notes": ["Through its 9 O, Th shares edges with 3 Th and 2 V, and corners with 5 V. Through its 4 O, V1 shares edges with 2 Th, and corners with 2 Th. Through its 4 O, V2 shares an edge with 1 Th, and corners with 4 Th. That count leaves out K.", "The relaxed crystal is itself among the listed phases, one from the Materials Project, and the Materials Project or the COD lists a sample in its space group.", "No moments survive from a start with parallel spins.", "The band gap is indirect, from Γ to the zone-boundary point k = (1, 0, 0). The least direct gap lies at Γ. Here k is in the reciprocal axes of the conventional cell."]}, "run_times": {"relaxation_and_ground_state": ["The learned potential PET-OMat, first guess at the structure, which DFT may not use (36 atoms): 13 s on 4 vCPUs (AMD EPYC).", "Our DFT code, r²SCAN single point, 2 runs (36 atoms): 12 s (24 k-points, spin-polarised) and 20 s (100 k-points) on 16 vCPUs (AMD EPYC).", "Our DFT code, r²SCAN single point (36 atoms, 15 k-points): 16 s on 4 vCPUs (AMD EPYC).", "Our DFT code, r²SCAN relaxation (36 atoms, 24 k-points, 7 steps): 21 s on 16 vCPUs (AMD EPYC).", "Our DFT code, r²SCAN single point with band energies, 2 runs (36 atoms, 24 k-points): 19 s (bands at 21 k-points) and 25 s (bands at 51 k-points) on 16 vCPUs (AMD EPYC).", "Our DFT code, r²SCAN+SOC single point with band energies (36 atoms, 15 k-points, bands at 11 k-points): 19 s on 16 vCPUs (AMD EPYC).", "Together these used 33 vCPU-minutes."]}}